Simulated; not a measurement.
{"formula": "Fr2Al2As2O7", "space_group": "Imm2", "property": "spin–orbit splittings at the band edges", "method": {"name": "r²SCAN with spin–orbit coupling", "program": "dft", "known_error": "In our tests on 11 semiconductors with no atom heavier than tellurium, r²SCAN's split-off energies were typically 5% under the measured ones (in Carrier and Wei, arXiv:cond-mat/0403409), while its gaps are usually too narrow, and its spin splittings have had only one test against measurement (Sakano et al., arXiv:1205.3005)."}, "notes": ["The bands, and so the gap, were made self-consistent with spin–orbit coupling, with no atom moved.", "Coordinates of k are in the reciprocal axes of the conventional cell.", "The remaining notes are on the crystal's structure and ground state.", "Nearly all the compounds of Fr from which the hull is built are copies of like elements' compounds, so a missing competing phase is likelier than usual.", "The gap in r²SCAN is typically 20 to 30% too narrow, by our tests."], "structure": {"cell": {"a": 5.505, "b": 10.212, "c": 8.923}, "sites": [["Fr", "2a", 0, 0, 0], ["Fr", "2b", 0, 0.5, 0.1423], ["Al", "4d", 0, 0.161, 0.4071], ["As", "4d", 0, 0.301, 0.7262], ["O", "2a", 0, 0, 0.3496], ["O", "4d", 0, 0.1648, 0.6054], ["O", "8e", 0.2429, 0.251, 0.8428]], "relaxed_in": "r²SCAN", "starting_structure": "a guess, made by putting other elements into another crystal's structure, with its cell estimated from like compounds, by learned potentials and a fit to DFT's volumes"}, "values": {"r²SCAN_gap_without_the_coupling_eV": 4.0, "r²SCAN_gap_with_the_coupling_eV": 4.0, "valence_top_at": "near k = (0.5, 0.12, 0.5)", "conduction_bottom_at": "near k = (0, 0, 0.73)", "valence_spin_splitting_meV": 18, "valence_spin_splitting_coefficient_α_eV_Å": 0.13, "conduction_spin_splitting_meV": 0}, "ground_state": {"method": "r²SCAN", "program": "dft", "energy_above_hull_meV_per_atom": 0, "magnetic_order": "none"}, "notes_on_the_results": {"notes": ["Without the coupling, neither edge is a threefold level that lies clear of the other bands, so no split-off energy is given.", "Spins at the valence edge: the band's two branches lie 18 meV apart. The edge lies 0.077 Å⁻¹ from the zone-boundary point k = (0.5, 0, 0.5), where time reversal makes them meet, and 5.1 meV higher than the band there. Near that point they part by 2αk, with a linear coefficient α of 0.13 eV Å along [0 1 0] and next to nothing across it. The spins keep mostly to one axis, roughly along [1 0 0]. Their component along it makes up 100% of their squared length, with each direction of k weighted by its splitting squared. Rashba's pattern makes up 55% of the spins' squared length, with the same weights.", "Spins at the conduction edge: the band's two branches lie within 1 meV of each other. The edge lies 0.191 Å⁻¹ from the zone-boundary point k = (0, 1, 0), where time reversal makes them meet, and 47 meV lower than the band there. That is more than the splitting, so the edge has been moved by something else, and no linear coefficient describes it."]}, "run_times": {"this_property": ["r²SCAN+SOC single point with band energies (13 atoms, 45 k-points, with a search for the band edges over many further k-points): 5.1 min on 16 vCPUs (Intel Xeon)."]}}